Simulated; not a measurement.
{"formula": "W3Te2Se4", "space_group": "P-6m2", "property": "point defect", "of": {"defect": "Cr on W's site", "site": ["W", "1a", 0, 0, 0]}, "method": {"name": "HSE06 supercell at one k-point, with the atoms held where r²SCAN+rVV10 left them after a search in PBEsol, and corrected for its size", "program": "VASP 6.6.1, with our DFT code for the band gap and the permittivities, and pydefect 0.10.1 for the correction", "known_error": "Twelve levels of V to Ni in five semiconductors, none an oxide or halide, lay 0.2 eV too near the valence band on average and up to 0.75."}, "notes": ["Charges from +2 to −2 were calculated, in a supercell of 81 atoms whose images lie 10.1 Å apart. There, at one mean-value k-point, away from Γ, VASP relaxed 25 defect structures with PBEsol, and then, with r²SCAN+rVV10, the best at each charge that the defect held. A relaxation stops, often at its first step in the second functional, once it is predicted to gain under 4 meV more in the first or 8 meV in the second, and that gain is counted. One that runs out of steps may have up to 50 meV left. The size correction (after Kumagai and Oba) uses a static permittivity of 6.0 to 16.1 by axis. Of two sites it is on the one that is lowest at a charge of +2, by 0.32 eV in PBEsol. Its other charges were started only there, and on another site its levels may differ.", "The remaining notes are on the crystal's structure and ground state.", "Without spin–orbit coupling, a narrow gap in r²SCAN+rVV10 of a compound of Sb, Te, Hg or Tl can be too wide as well as too narrow.", "With spin–orbit coupling a gap in r²SCAN+rVV10 is usually too narrow, so it needn't be nearer the real one than the gap without."], "caution": "Some of these results are doubtful; see the notes after them.", "structure": {"cell": {"a": 3.373, "c": 20.91}, "sites": [["W", "1a", 0, 0, 0], ["W", "2h", "1/3", "2/3", 0.3295], ["Te", "2h", "1/3", "2/3", 0.0893], ["Se", "2g", 0, 0, 0.251], ["Se", "2g", 0, 0, 0.4079]], "relaxed_in": "r²SCAN+rVV10", "starting_structure": "a calculated one from the Alexandria database"}, "values": {}, "ground_state": {"method": "r²SCAN+rVV10", "program": "our DFT code", "energy_above_hull_meV_per_atom": 50, "magnetic_order": "none"}, "notes_on_the_results": {"notes": ["VASP then ran HSE06 on seven of the defect's structures and on the perfect cell, with the atoms held. Those are the states that were stable in r²SCAN or might become so, with any other spin that lay lowest in PBEsol but that neither of the two could hold, and the hybrid hasn't tested any other charge. The valence-band top is the perfect cell's highest level, moved by r²SCAN's step from its k-point to the true top, and the gap of 1.1 eV is HSE06's by our DFT code. These values leave out spin–orbit coupling, which narrows the ground state's gap by 0.24 eV.", "Its levels in HSE06 aren't settled, since not every run finished soundly.", "Counting from the valence-band top, the study from r²SCAN+rVV10's energies, in the same gap, has (+1/0) at 0.23 eV; (0/−1) at 0.87 eV.", "These further numbers aren't settled. By HSE06's own states, at +1, 0 and −1, (+1/−1) lies 0.53 eV below the conduction-band bottom."]}, "run_times": {"this_property": ["Our DFT code, r²SCAN single point, 2 runs (9 atoms): 12 s (98 k-points) and 16 s (242 k-points) on 4 vCPUs (AMD EPYC).", "Our DFT code, r²SCAN single point with band energies, 2 runs (9 atoms, 98 k-points): 12 s (bands at 6 k-points) and 16 s (bands at 39 k-points) on 4 vCPUs (AMD EPYC).", "Our DFT code, HSE06 single point with band energies (9 atoms, 128 k-points, bands at 3 k-points): 1.8 min on 16 vCPUs (AMD EPYC).", "Our DFT code, r²SCAN single point with band energies (9 atoms, 162 k-points, bands at 4 k-points): 12 s on 4 vCPUs (AMD EPYC).", "Our DFT code, r²SCAN DFPT Γ-point phonons, permittivity and Born charges with their ground state (9 atoms, 242 k-points, further k-points of its own for the field's response): 75 s on 16 vCPUs (AMD EPYC).", "pydefect, finite-size charge corrections, 29 runs: 2 to 4 s each on 4 vCPUs (AMD EPYC), summing to 83 s.", "Its runs, timed or not, include those on the perfect crystal, and the semilocal search for the defect's structures."]}}